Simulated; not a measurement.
{"title": "A matched pair for the selective deposition of Ru: Ru(chd)(CO)₃, with SiMe₂(NMe₂)₂ as the inhibitor, on TiN(100) and on SiO₂", "precursor": "Ru(chd)(CO)₃ [tricarbonyl(1,3-cyclohexadiene)ruthenium]", "inhibitor": "SiMe₂(NMe₂)₂ [bis(dimethylamino)dimethylsilane]", "co-reactant": "H₂ [hydrogen]", "series": ["Selective deposition: each precursor, after SiMe₂(NMe₂)₂ [bis(dimethylamino)dimethylsilane], on two surfaces. The first is bare TiN(100), and the second is amorphous SiO₂ with 4.1 OH per nm²", "Selective deposition: Ru(chd)(CO)₃ [tricarbonyl(1,3-cyclohexadiene)ruthenium], after each inhibitor, on two surfaces. The first is bare TiN(100), and the second is amorphous SiO₂ with 4.1 OH per nm²"], "method": "Plane-wave PAW DFT, on periodic slabs. Learned potentials quenched any glass and proposed the poses and paths, and r²SCAN+rVV10 refined the lowest, so it gives the structures, bond lengths and charges. The other functionals' energies are single points on those structures, with hybrids only where the slab has a gap. A lower pose or path may exist, and only a few sorts of first reaction were searched. On a layer those were up to three sorts at what is left of the surface, and one attack on the inhibitor.", "known_errors": "Such calculations failed our test of whether they predict a measured selectivity. A kinetic rule, which we fixed beforehand, turned their energies into a call of growth on one surface, on the other, or with no selectivity. It was right for 22 of 50 published cases (44%), where always saying “no selectivity” is right for 25. Of the 25 selective cases it got 6 and had 3 backwards, and it called 9 of the other 25 selective. Where all the functionals agreed it was right for 19 of 38. On 24 further cases it got 11, as does that same guess. This tests the slabs, the energies and that rule together, and says nothing of any one energy's accuracy. The simpler comparisons of rates that are given here weren't tested themselves, and neither they nor the methods' agreement should be read as a forecast of whether or where a film grows. Each surface is one small, ideal patch, which is taken to stay as it is. A rate is that of the most reactive site that was found, however scarce, so a face with few such sites can seem as reactive as one with many. Steps, grain boundaries, dirt, later reactions, the precursor's decomposition in the gas and the growth of nuclei are left out, so a ratio of first steps' rates isn't a film's selectivity. This method's transition states missed our check against measurements: r²SCAN+rVV10 put 18 of 19, mostly of small molecules on silicon and metals, lower against the gas than experiments do, and was off by 0.38 eV on average (76% of their mean size, or 3.7 decades in a rate at 250 °C), and rev-vdW-DF2 by 0.30 eV (59%). A second check judged r²SCAN+rVV10's mean errors by pass marks that we fixed beforehand. Its measurements are mostly of small molecules, and its desorptions mostly of weakly bound ones, near 200 K. The 55 free-energy barriers to desorption from metals were 22% off, mostly too high, which passes, but is no better than guessing one value for all (rev-vdW-DF2 was 30% off, mostly too low, and misses). Without Au and Ag r²SCAN+rVV10's error is 32%, which would miss. The 31 on bare oxides and graphite were 18% off, which passes (rev-vdW-DF2 was 29% off, and misses). The 20 prefactors of desorption were 1.5 decades off, mostly too high, which only just passes, but is no better than guessing one value for all. The 16 free-energy barriers to a first reaction on metals were 26% off, mostly too low, which misses (rev-vdW-DF2 was 26% off, mostly too low, and misses). The 14 free-energy barriers to a layer's decomposition on metals were 51% off, mostly too high, which misses, and is no better than guessing one value for all (rev-vdW-DF2 was 50% off, and misses). The worst was four times too high, in a perfect layer that left its fragments no free site, and 3 more layers gave no value. The 10 chances that a precursor reacts at a collision were 4.2 decades off, too high in 8, which misses, and is no better than guessing one value for all (rev-vdW-DF2 was 4.0 decades off, too high in 8, and misses). About half of those references are our estimates from the dose that saturates a face, whereas the calculation is for its best site. The 12 chances that H₂ or CH₄ reacts at a collision with a metal were 1.6 decades off, too high in 12, which passes (rev-vdW-DF2 was 1.0 decades off, too high in 10, and passes). The 43 full layers' densities were 27% off, which misses. On metals the outcome was right for 42 of 43 molecules that react on heating, and 18 of 27 that leave whole, which misses. Another 5 of its slowest cases hadn't ended. No rate was checked for a precursor of Mo, Ru or Hf, on a native oxide, or for any precursor on a layer. The SiO₂ slab isn't in its lowest form. The values here count from the slab as it was prepared, unless they say otherwise.", "definitions": "Energies are electronic ones, in eV, with no zero-point term. A binding energy, a top and a reaction energy count from the surface and the molecule apart, and are negative where they lie lower. A reaction's top is its highest saddle, or what stands in for one, and its products may lie higher still. Its barrier is that top above the whole molecule's bound state, as it's given. No barrier was searched between that state and the gas or a path's start, so the desorption barrier is taken as the binding's size. A reaction's values are those of the site where its path was followed, and its product may lie lower at another. A table of the fastest reaction's rates takes each method's own fastest at each temperature. But on a layer each reaction's way in from the gas was followed too, and gives the top where it's the harder step. A layer's loss counts from the intact layer, with any co-reactant apart. It's that of one of the better-held molecules, so a weaker one may go sooner, and the last ones later. A method that has no value for it is given r²SCAN+rVV10's in the fates. Those and the uptakes are a freshly dosed layer's, before any co-reactant. A star marks what is bound to the surface, and ·H a molecule or ligand that has taken up a hydrogen.", "rates": {"about": "Rates are by transition-state theory, from each named method's energies on r²SCAN+rVV10's structures, with a value for each temperature. The spread is the range of the methods' logarithms. rev-vdW-DF2 and optB88-vdW are close kin, so their agreement shows little. Gases are ideal, with their translation, rigid rotation, symmetry number and spin. Calculated vibrations are r²SCAN+rVV10's harmonic ones, of the whole molecule and of the surface's light atoms that it engages. A small imaginary one counts as real, and any under 50 cm⁻¹ is raised to that. Estimated vibrations come from a rule of ours, which turns a gas's rigid motions into soft vibrations and is fitted to calculated ones, so their prefactors are only typical ones. On 919 calculated states, most of them outside that fit, it misses the free energy's thermal part by 12% on average (about 13-fold in a rate at 280 °C), and by far more with bulky ligands, so it's shifted to match a like calculated state where there is one. For a bulky precursor that is bonded or reacting on an insulator's layer, that shift instead comes from fits of ours to how tightly its structure is held, made on about 4,000 calculated states. With each face left out in turn, they miss those states' thermal part by 5% on average (about threefold in a rate at 250 °C). They're less sure in the most crowded states, and at a top that is no saddle. On a conductor's layer the same fits are used, and are less sure, since they were made on insulators. They're corrected there by half of their mean miss on the clean face, for that precursor or else for others. Every site is taken to cover 0.2 nm², to match the calculated one, to ignore its neighbours and to trap each molecule that strikes it while it's empty. Desorption follows from that by detailed balance. “At once” marks a constant over kT/h, about 10¹³ s⁻¹, where this theory fails and no spread is given. A reaction's rate is how fast an unreacted site is converted for good, if that were its only reaction. A product can fall back until its by-product leaves, or until a further step uses it up, which is assumed to take a second. Only the time that a site spends unreacted is counted, so a rate can exceed that step's. A layer's group that leaves as a molecule counts as lost only once it's in the gas. An H atom that splits off an arriving molecule on a metal is assumed not to return. The rate includes the wait for a molecule, so it can't exceed the collisions, and methods that all reach that limit may still differ on the barrier. Tunnelling, other conformers and a weakly bound molecule's free gliding are left out, so the spread isn't the whole error. These are single steps on an ideal face, and not rates of growth.", "celsius": [150, 250, 350], "pressures_Pa": {"precursor": 10, "inhibitor": 100, "co-reactant": 100}}, "surfaces": {"TiN(100)": {"is": "bare TiN(100)", "work_function_eV": {"r²SCAN+rVV10": 2.79}}, "SiO₂": {"is": "amorphous SiO₂ with 4.1 OH per nm²", "note": "This is one patch of 1.5 nm² of one glass, whose sites differ from each other and from other patches'. It has strained small rings, and hollows about 5 Å deep.", "slab's_band_edges_from_the_vacuum_eV": {"r²SCAN+rVV10": {"highest_filled": -8.15, "lowest_empty": -1.93}, "HSE06-D3(BJ)": {"highest_filled": -9.09, "lowest_empty": -1.75}}}}, "precursor_on_the_clean_surfaces": {"SiO₂": {"cell": "1.45 nm², 101 atoms before the gas, 1×1 k-points and 540 eV", "whole_molecule": {"held_by": "2 hydrogen bonds between its O and the face's H", "shortest_distances_Å": {"its O to the face's H": 1.79}, "bader_charge_of_the_bound_molecule_e": 0.03, "binding_energy_eV": {"r²SCAN+rVV10": -0.96, "rev-vdW-DF2": -0.81, "optB88-vdW": -1.17, "HSE06-D3(BJ)": -1.04, "ωB97M-V": -0.96, "spread": "0.36 eV (37%)"}, "vibrations": "calculated", "desorption": {"log10_prefactor_per_second_at_250_C": 19.0, "log10_rate_constant_per_second": {"r²SCAN+rVV10": [8.9, 10.8, 12.1], "rev-vdW-DF2": [10.7, 12.3, "at once"], "optB88-vdW": [6.4, 8.8, 10.4], "HSE06-D3(BJ)": [7.9, 10.1, 11.5], "ωB97M-V": [8.9, 10.8, 12.1], "spread": [4.3, 3.5, null]}}}, "fastest_reaction_by_r²SCAN+rVV10_at_250_C": {"equation": "Ru(chd)(CO)₃ → Ru(chd)(CO)₂* + CO", "doubts": ["Some of these results are doubtful; see the notes after them."], "sort": "loss of its CO to the gas", "lengths_at_its_top_Å": {"Ru–C, parting": 3.04, "Ru–O, forming": 2.7}, "reaction_energy_with_the_by_product_in_the_gas_eV": {"r²SCAN+rVV10": 0.91, "rev-vdW-DF2": 0.96, "optB88-vdW": 0.65, "HSE06-D3(BJ)": 0.76, "ωB97M-V": 0.55, "spread": "0.41 eV (45%)"}, "the_same_with_the_product_settled_to_a_lower_form_which_the_rates_do_not_use_eV": {"r²SCAN+rVV10": 0.72, "rev-vdW-DF2": 0.78, "optB88-vdW": 0.41, "HSE06-D3(BJ)": 0.58, "ωB97M-V": 0.39, "spread": "0.39 eV (54%)"}, "desorption_barrier_of_the_by_product_eV": {"r²SCAN+rVV10": 0.13, "rev-vdW-DF2": 0.11, "optB88-vdW": 0.16, "HSE06-D3(BJ)": 0.14, "ωB97M-V": 0.12, "spread": "0.05 eV (38%)"}, "vibrations": "calculated and estimated", "log10_prefactor_per_second_at_250_C": 14.9, "notes_on_the_results": {"doubts": ["Another proposed path, which might be lower, came to nothing in DFT."]}}, "other_reactions": [{"equation": "O–H* + Ru(chd)(CO)₃ → O–Ru(CO)₃(chd·H)*", "doubts": ["Its top is the highest structure on the lowest way through all that DFT's search calculated, and may be no true saddle."], "r²SCAN+rVV10": {"reaction_energy_eV": -0.69}, "notes_on_the_results": {"doubts": ["At 250 °C its product mostly falls back."]}}]}}, "inhibitor_on_the_clean_surfaces": {"TiN(100)": {"cell": "1.16 nm², 104 atoms before the gas, 3×3 k-points and 510 eV", "whole_molecule": {"held_by": "2 bonds between its N and the face's Ti", "shortest_distances_Å": {"its N to the face's Ti": 2.5}, "its_most_stretched_bond": "Si–N, by 4%", "bader_charge_of_the_bound_molecule_e": -0.07, "binding_energy_eV": {"r²SCAN+rVV10": -1.43, "rev-vdW-DF2": -1.17, "optB88-vdW": -1.4, "spread": "0.26 eV (18%)"}, "vibrations": "calculated", "desorption": {"log10_prefactor_per_second_at_250_C": 20.5, "log10_rate_constant_per_second": {"r²SCAN+rVV10": [4.8, 7.8, 9.8], "rev-vdW-DF2": [7.9, 10.3, 11.9], "optB88-vdW": [5.2, 8.2, 10.1], "spread": [3.1, 2.5, 2.1]}}}, "fastest_reaction_by_r²SCAN+rVV10_at_250_C": {"equation": "SiMe₂(NMe₂)₂ → SiMe₂(NMe₂)* + NMe₂*", "doubts": ["Some of these results are doubtful; see the notes after them."], "sort": "scission of its Si–NMe₂ bond", "lengths_at_its_top_Å": {"Si–N, parting": 2.28}, "bader_charge_of_the_gas's_atoms_at_its_end_e": 0.17, "reaction_energy_eV": {"r²SCAN+rVV10": -1.52, "rev-vdW-DF2": -1.19, "optB88-vdW": -1.42, "spread": "0.33 eV (22%)"}, "vibrations": "calculated", "log10_prefactor_per_second_at_250_C": 11.1, "notes_on_the_results": {"doubts": ["Its reaction energy is that of a lower form of the product, to which no way was calculated."]}}, "other_reactions": [{"equation": "SiMe₂(NMe₂)₂ → C₆H₁₇N₂Si* + H*, by C–H scission, with the H going to the face's N", "r²SCAN+rVV10": {"reaction_energy_eV": -0.26}, "notes_on_the_results": {"doubts": ["At 250 °C its product mostly falls back."]}}, {"equation": "SiMe₂(NMe₂)₂ → C₆H₁₇N₂Si* + H*, by C–H scission, on the face's metal atoms", "r²SCAN+rVV10": {"reaction_energy_eV": -1.25}}]}, "SiO₂": {"cell": "1.45 nm², 101 atoms before the gas, 1×1 k-points and 540 eV", "whole_molecule": {"held_by": "2 hydrogen bonds between its N and the face's H", "shortest_distances_Å": {"its N to the face's H": 1.6}, "bader_charge_of_the_bound_molecule_e": 0.17, "binding_energy_eV": {"r²SCAN+rVV10": -1.3, "rev-vdW-DF2": -1.23, "optB88-vdW": -1.45, "HSE06-D3(BJ)": -1.28, "ωB97M-V": -1.21, "spread": "0.24 eV (18%)"}, "vibrations": "calculated", "desorption": {"log10_prefactor_per_second_at_250_C": 20.2, "log10_rate_constant_per_second": {"r²SCAN+rVV10": [5.7, 8.5, 10.3], "rev-vdW-DF2": [6.5, 9.1, 10.9], "optB88-vdW": [3.9, 7.0, 9.1], "HSE06-D3(BJ)": [5.9, 8.6, 10.4], "ωB97M-V": [6.7, 9.3, 11.0], "spread": [2.8, 2.3, 1.9]}}}, "fastest_reaction_by_r²SCAN+rVV10_at_250_C": {"equation": "O–H* + SiMe₂(NMe₂)₂ → O–SiMe₂(NMe₂)* + HNMe₂", "sort": "exchange of its NMe₂ with the face's O–H", "lengths_at_its_top_Å": {"O–H, parting": 1.95, "H–N, forming": 1.02, "Si–O, forming": 2.2}, "desorption_barrier_of_the_by_product_eV": {"r²SCAN+rVV10": 0.41, "rev-vdW-DF2": 0.37, "optB88-vdW": 0.54, "HSE06-D3(BJ)": 0.41, "ωB97M-V": 0.45, "spread": "0.17 eV (41%)"}, "vibrations": "calculated", "log10_prefactor_per_second_at_250_C": 11.3}}}, "inhibitor_layers": {"TiN(100)": {"form": "a layer of SiC₄H₁₂N and C₂H₆N from SiMe₂(NMe₂)₂, held by Si–N and N–Ti bonds (SiMe₂(NMe₂)₂ → SiC₄H₁₂N* + C₂H₆N*)", "molecules_in_the_cell": 2, "molecules_per_nm2": 1.1, "height_Å": 4.0, "bonds_to_the_face_of_its_largest_fragment": {"Si–N": {"for_each_molecule": 1.0, "mean_Å": 1.73}, "N–Ti": {"for_each_molecule": 1.0, "mean_Å": 2.36}}, "share_of_the_face_hidden_from_above": 0.72, "widest_opening_from_above_Å": 2.9, "widest_opening_with_one_missing_Å": 9.0, "energy_of_adding_the_first_eV": {"r²SCAN+rVV10": -1.53, "rev-vdW-DF2": -1.19, "optB88-vdW": -1.41, "spread": "0.34 eV (22%)"}, "loss_by_heat": {"equation": "C₄H₁₂NSi* → CH₃* + C₃H₉NSi*", "doubts": ["Only the scission of one of each molecule's Si–C bonds was searched. Its other bonds may part far sooner.", "Some of these results are doubtful; see the notes after them."], "reaction_energy_eV": {"r²SCAN+rVV10": 1.44, "rev-vdW-DF2": 1.49, "optB88-vdW": 1.44, "spread": "0.05 eV (3%)"}, "vibrations": "calculated and estimated", "log10_rate_of_crossing_its_top_per_molecule_per_second": {"r²SCAN+rVV10": [-7.1, -3.3, -0.7], "rev-vdW-DF2": [-7.4, -3.5, -0.9], "optB88-vdW": [-7.6, -3.6, -1.0], "spread": [0.5, 0.3, 0.3]}, "notes_on_the_results": {"doubts": ["By r²SCAN+rVV10 at 250 °C its product mostly falls back, so its rate of crossing is an upper limit on its decomposing by this path.", "In C₄H₁₂NSi* → CH₃* + C₃H₉NSi* nothing was followed to the gas. Its products lie where the path ended, which may be far above their lowest places. So the molecule may decompose nearly as fast as it crosses that top."]}}, "loss_by_H₂": {"equation": "C₄H₁₂NSi* + H₂ → C₄H₁₃NSi + H*", "reaction_energy_with_the_by_product_in_the_gas_eV": {"r²SCAN+rVV10": 2.09, "rev-vdW-DF2": 1.86, "optB88-vdW": 2.05, "spread": "0.23 eV (11%)"}, "vibrations": "calculated", "log10_rate_per_molecule_per_second": {"r²SCAN+rVV10": [-24.6, -19.1, -15.4], "rev-vdW-DF2": [-23.7, -18.4, -14.8], "optB88-vdW": [-23.7, -18.4, -14.8], "spread": [0.9, 0.7, 0.6]}, "notes_on_the_results": {"doubts": ["Bonds other than its own changed too, and the energies include that."]}}}, "SiO₂": {"form": "a layer of SiC₄H₁₂N from SiMe₂(NMe₂)₂, held by Si–O bonds, in place of some of the face's H (SiMe₂(NMe₂)₂ + H* → SiC₄H₁₂N* + C₂H₇N)", "molecules_in_the_cell": 3, "molecules_per_nm2": 2.1, "height_Å": 3.8, "bonds_to_the_face": {"Si–O": {"for_each_molecule": 1.0, "mean_Å": 1.68}}, "share_of_the_face_hidden_from_above": 0.74, "widest_opening_from_above_Å": 4.0, "widest_opening_with_one_missing_Å": 6.1, "face's_protons_left_in_the_cell": {"O–H": 3}, "energy_of_adding_the_first_eV": {"r²SCAN+rVV10": -1.47, "rev-vdW-DF2": -1.4, "optB88-vdW": -1.56, "HSE06-D3(BJ)": -1.49, "ωB97M-V": -1.41, "spread": "0.16 eV (11%)"}, "loss_by_heat": {"equation": "C₄H₁₂NOSi* + H* → C₄H₁₃NOSi", "doubts": ["Some of these results are doubtful; see the notes after them."], "reaction_energy_with_the_by_product_in_the_gas_eV": {"r²SCAN+rVV10": 2.52, "rev-vdW-DF2": 2.26, "optB88-vdW": 2.59, "HSE06-D3(BJ)": 2.54, "ωB97M-V": 2.56, "spread": "0.33 eV (13%)"}, "vibrations": "calculated", "log10_rate_per_molecule_per_second": {"r²SCAN+rVV10": [-11.2, -6.6, -3.4], "rev-vdW-DF2": [-9.2, -4.9, -2.0], "optB88-vdW": [-10.5, -5.7, -2.6], "HSE06-D3(BJ)": [-10.9, -6.3, -3.2], "ωB97M-V": [-10.9, -6.3, -3.2], "spread": [2.0, 1.7, 1.4]}, "notes_on_the_results": {"doubts": ["Another proposed path, which might be lower, came to nothing in DFT.", "A path with a saddle 0.22 eV lower was passed over, for its poorer product or its other stages.", "The layer is crowded, in that its weakest molecule gains 0.5 eV less than a lone one in r²SCAN+rVV10. Any one molecule's loss can relieve that, so a fast loss may only thin the layer."]}}, "loss_by_H₂": {"equation": "C₄H₁₂NSi* + H₂ → C₄H₁₃NSi + H*", "doubts": ["Some of these results are doubtful; see the notes after them."], "reaction_energy_with_the_by_product_in_the_gas_eV": {"r²SCAN+rVV10": 1.38, "rev-vdW-DF2": 1.21, "optB88-vdW": 1.52, "HSE06-D3(BJ)": 1.34, "ωB97M-V": 1.49, "spread": "0.31 eV (22%)"}, "vibrations": "calculated", "log10_rate_per_molecule_per_second": {"r²SCAN+rVV10": [-27.7, -21.8, -17.7], "rev-vdW-DF2": [-26.4, -20.7, -16.8], "optB88-vdW": [-27.9, -21.9, -17.8], "HSE06-D3(BJ)": [-27.3, -21.4, -17.4], "ωB97M-V": [-30.0, -23.6, -19.2], "spread": [3.6, 2.9, 2.4]}, "notes_on_the_results": {"doubts": ["The layer is crowded, in that its weakest molecule gains 0.5 eV less than a lone one in r²SCAN+rVV10. Any one molecule's loss can relieve that, so a fast loss may only thin the layer."]}}}}, "precursor_on_a_full_layer": {"TiN(100)": {"note": "These take the layer as given, though r²SCAN+rVV10 doesn't show it to stay at 350 °C.", "cell": "1.78 nm², with 214 atoms in the slab and its layer, 2×2 k-points and a cutoff of 540 eV", "not_searched": ["The clean face's reaction Ru(chd)(CO)₃ → C₉H₇O₃Ru* + H*, by C–H scission, with the H going to the face's N wasn't searched here.", "The clean face's reaction Ru(chd)(CO)₃ → RuC₉H₈O₃*, with new covalent bonds wasn't searched here.", "The products of scission of its Ru–CO bond didn't keep their bonds as DFT relaxed them.", "The products of scission of one of its C–H bonds on the face's metal atoms didn't keep their bonds as DFT relaxed them."], "whole_molecule": {"held_by": "bonding of its C to the face's Ti and bonding of its O to the face's Ti", "shortest_distances_Å": {"its O to the face's Ti": 2.25, "its C to the face's Ti": 2.23}, "height_of_its_Ru_above_the_undisturbed_layer's_highest_heavy_atom_Å": 0.7, "bader_charge_of_the_bound_molecule_e": -1.28, "binding_energy_eV": {"r²SCAN+rVV10": -0.97, "rev-vdW-DF2": -0.43, "optB88-vdW": -0.82, "spread": "0.54 eV (56%)"}, "vibrations": "estimated", "desorption": {"log10_prefactor_per_second_at_250_C": 20.3, "log10_rate_constant_per_second": {"r²SCAN+rVV10": [9.7, 11.7, 13.1], "rev-vdW-DF2": ["at once", "at once", "at once"], "optB88-vdW": [11.5, "at once", "at once"]}}}}, "SiO₂": {"cell": "1.45 nm², with 152 atoms in the slab and its layer, 1×1 k-points and a cutoff of 540 eV", "whole_molecule": {"held_by": "no bond or hydrogen bond, going by distances", "shortest_distances_Å": {"its O to an inhibitor's H": 2.49}, "height_of_its_Ru_above_the_undisturbed_layer's_highest_heavy_atom_Å": 1.3, "bader_charge_of_the_bound_molecule_e": -0.02, "binding_energy_eV": {"r²SCAN+rVV10": -0.74, "rev-vdW-DF2": -0.68, "optB88-vdW": -0.99, "HSE06-D3(BJ)": -0.79, "ωB97M-V": -0.81, "spread": "0.31 eV (42%)"}, "vibrations": "estimated", "desorption": {"log10_prefactor_per_second_at_250_C": 18.1, "log10_rate_constant_per_second": {"r²SCAN+rVV10": [10.6, 12.1, 13.0], "rev-vdW-DF2": [11.2, 12.6, "at once"], "optB88-vdW": [7.6, 9.6, 10.9], "HSE06-D3(BJ)": [10.0, 11.6, 12.6], "ωB97M-V": [9.7, 11.3, 12.4], "spread": [3.6, 3.0, null]}}}, "fastest_reaction_by_r²SCAN+rVV10_at_250_C": {"equation": "[C₄H₁₂NSi]* + Ru(chd)(CO)₃ → [C₄H₁₂NSi]Ru(chd)(CO)₂* + CO, where the inhibitor's group is in square brackets", "doubts": ["Some of these results are doubtful; see the notes after them."], "sort": "an attack at a lone pair of the inhibitor's N", "lengths_at_its_top_Å": {"Ru–C, parting": 2.9, "Ru–N, forming": 2.91}, "reaction_energy_with_the_by_product_in_the_gas_eV": {"r²SCAN+rVV10": 0.73, "rev-vdW-DF2": 0.78, "optB88-vdW": 0.58, "HSE06-D3(BJ)": 0.74, "ωB97M-V": 0.4, "spread": "0.38 eV (52%)"}, "desorption_barrier_of_the_by_product_eV": {"r²SCAN+rVV10": 0.12, "rev-vdW-DF2": 0.11, "optB88-vdW": 0.16, "HSE06-D3(BJ)": 0.13, "ωB97M-V": 0.11, "spread": "0.05 eV (42%)"}, "vibrations": "estimated", "log10_prefactor_per_second_at_250_C": 13.0, "notes_on_the_results": {"doubts": ["Its saddle wasn't followed down to the reactants and the products."]}}, "other_reactions": [{"equation": "Ru(chd)(CO)₃ → Ru(chd)(CO)₂* + CO", "r²SCAN+rVV10": {"reaction_energy_with_the_by_product_in_the_gas_eV": 1.26}}]}}, "precursor_on_a_layer_with_one_molecule_missing": {"SiO₂": {"cell": "1.45 nm², with 135 atoms in the slab and its layer, 1×1 k-points and a cutoff of 540 eV", "whole_molecule": {"held_by": "no bond or hydrogen bond, going by distances", "shortest_distances_Å": {"its H to an inhibitor's H": 2.08}, "height_of_its_Ru_above_the_undisturbed_layer's_highest_heavy_atom_Å": 0.6, "bader_charge_of_the_bound_molecule_e": 0.0, "binding_energy_eV": {"r²SCAN+rVV10": -0.71, "rev-vdW-DF2": -0.63, "optB88-vdW": -0.93, "HSE06-D3(BJ)": -0.75, "ωB97M-V": -0.77, "spread": "0.30 eV (42%)"}, "vibrations": "estimated", "desorption": {"log10_prefactor_per_second_at_250_C": 18.1, "log10_rate_constant_per_second": {"r²SCAN+rVV10": [10.9, 12.3, "at once"], "rev-vdW-DF2": [11.8, "at once", "at once"], "optB88-vdW": [8.3, 10.1, 11.4], "HSE06-D3(BJ)": [10.4, 11.9, 12.9], "ωB97M-V": [10.2, 11.7, 12.7], "spread": [3.5, null, null]}}}, "fastest_reaction_by_r²SCAN+rVV10_at_250_C": {"equation": "Ru(chd)(CO)₃ → Ru(chd)(CO)₂* + CO", "sort": "loss of its CO to the gas", "lengths_at_its_top_Å": {"Ru–C, parting": 3.37, "Ru–O, forming": 3.1}, "reaction_energy_with_the_by_product_in_the_gas_eV": {"r²SCAN+rVV10": 0.95, "rev-vdW-DF2": 1.05, "optB88-vdW": 0.67, "HSE06-D3(BJ)": 0.89, "ωB97M-V": 0.58, "spread": "0.47 eV (49%)"}, "desorption_barrier_of_the_by_product_eV": {"r²SCAN+rVV10": 0.27, "rev-vdW-DF2": 0.23, "optB88-vdW": 0.32, "HSE06-D3(BJ)": 0.27, "ωB97M-V": 0.25, "spread": "0.09 eV (33%)"}, "vibrations": "calculated and estimated", "log10_prefactor_per_second_at_250_C": 14.5, "notes_on_the_results": {"doubts": ["The search met a form of the layer that lies 0.30 eV below the one that it was given, and its energies count from that."]}}, "other_reactions": [{"equation": "O–H* + Ru(chd)(CO)₃ → O–Ru(CO)₃(chd·H)*", "doubts": ["Some of these results are doubtful; see the notes after them."], "r²SCAN+rVV10": {"reaction_energy_eV": -0.16}, "notes_on_the_results": {"doubts": ["At 250 °C its product mostly falls back.", "Its saddle wasn't followed down to the reactants and the products.", "The search met a form of the layer that lies 0.30 eV below the one that it was given, and its energies count from that."]}}, {"equation": "[C₄H₁₂NSi]* + Ru(chd)(CO)₃ → [C₄H₁₂NSi]Ru(chd)(CO)₂* + CO, where the inhibitor's group is in square brackets", "doubts": ["Some of these results are doubtful; see the notes after them."], "r²SCAN+rVV10": {"reaction_energy_with_the_by_product_in_the_gas_eV": 0.75}, "notes_on_the_results": {"doubts": ["Its saddle wasn't followed down to the reactants and the products.", "The search met a form of the layer that lies 0.30 eV below the one that it was given, and its energies count from that."]}}], "notes_on_the_results": {"doubts": ["The search met a form of the layer that lies 0.30 eV below the one that it was given, and its energies count from that."]}}}, "comparison": {"about": "These are calculated steps on ideal slabs, and no forecast of whether or where a film grows, even where the methods agree. A rule that we built on such steps called 22 of 50 published cases of selective deposition rightly (44%), where always saying “no selectivity” gets 25. What follows comes from the same states as the rates above. The precursor's uptake is how often an empty site gains it for at least a second. Where the bound molecule stays that long, every collision is assumed to count, less any that a calculated saddle before that state turns back. Otherwise it's the collisions times the chance of its likeliest reaction that leaves its central atom there. It has a range where a product can fall back or carry that atom off, or where the whole molecule, if it ignored its neighbours, would fill most sites but leaves within a second, as the further step that uses that state up takes a second or no time. Where r²SCAN+rVV10 has a by-product leave within that second, its calculated exit is the further step, and gives no range. By our own criterion the inhibitor stays where a lone molecule takes the layer's form within 100 s at 100 Pa, and then can't return to the gas within a second. A form that loses an H to a metal, or an acidic one to a bare metallic nitride's N or a metal's adsorbed O (whose hop to the metal is assumed), stays instead unless it's over 0.2 eV uphill in free energy, with that H adsorbed or gone as H₂ at 0.1 Pa, and always where we lack the H's energy. The layer is then taken to be complete, unless heat removes one of its molecules, or takes one over the top of a scission on a metal (other than a β hydrogen's), within a second, which may only thin it, and the precursor then has no rate. Nor has it where a form that wouldn't last crosses such a top, or loses one of two fragments other than H, sooner than it returns to the gas. Otherwise, where no form stays the surface is taken to be clean, though a few molecules may still break there, and where only another form does, whose layer wasn't calculated, the precursor has no rate. A layer is full by our own cut-off on what a further molecule gains, and a missing molecule's site is as it was before the inhibitor came. Further bonds, cross-links and reactions of a molecule's leftover ligands are left out, and only a few sorts of loss were searched. A form that has given off a by-product is assumed not to return, though on a hydroxylated oxide it might, by taking a neighbouring OH's proton.", "the_inhibitor's_fate": {"TiN(100)": {"note": "These leave out a possible way of decomposing, which wasn't searched.", "r²SCAN+rVV10": ["stays", "stays", "doesn't stay"], "rev-vdW-DF2": ["reacts too slowly to stay", "doesn't stay", "doesn't stay"], "optB88-vdW": ["stays", "stays", "doesn't stay"]}, "SiO₂": {"r²SCAN+rVV10": ["stays", "stays", "stays"], "rev-vdW-DF2": ["stays", "stays", "stays"], "optB88-vdW": ["stays", "stays", "stays"], "HSE06-D3(BJ)": ["stays", "stays", "stays"], "ωB97M-V": ["stays", "stays", "stays"]}}, "log10_of_the_precursor's_uptake_on_TiN(100)_over_that_on_SiO₂": {"without the inhibitor": {"r²SCAN+rVV10": ["3.9 to 11.7", "3.2 to 13.5", "2.7 to 11.9"], "rev-vdW-DF2": ["-1.4 to 12.9", "-1.1 to 12.1", "-1.0 to 9.7"], "optB88-vdW": ["-1.4 to 10.0", "-1.1 to 10.5", "-1.0 to 8.7"], "spread": [5.3, 4.3, 3.7]}}, "at_250_C": {"the inhibitor": "By r²SCAN+rVV10, on TiN(100) the inhibitor stays, and on SiO₂ it stays. On TiN(100) the layer may decompose far sooner than calculated, by a scission that wasn't searched. On TiN(100) each of its molecules keeps a reactive group on its Si, whose further reactions are left out. On SiO₂ one more molecule would still lower the free energy, by up to 0.5 eV, so a real layer may be denser, and may block better. On SiO₂ each of its molecules keeps a reactive group on its Si, whose further reactions are left out. By rev-vdW-DF2, on TiN(100) it doesn't stay.", "without the inhibitor": "By r²SCAN+rVV10, on TiN(100) the precursor is taken up by reacting (Ru(chd)(CO)₃ → C₉H₇O₃Ru* + H*, by C–H scission, on the face's metal atoms), at about 10^2 s⁻¹, or at about 10^4 s⁻¹ if the product of another path (Ru(chd)(CO)₃ → Ru(chd)(CO)₂* + CO*), which can fall back, is used up at once. On TiN(100) part of that reaction's way has no calculated top, so the rate may be too high. On TiN(100) that holds only if the H that it loses doesn't return. On SiO₂ the precursor is taken up by reacting (Ru(chd)(CO)₃ → Ru(chd)(CO)₂* + CO), at about 10^-9 s⁻¹, or at very roughly 10^-1 s⁻¹ if the product of another path (O–H* + Ru(chd)(CO)₃ → O–Ru(CO)₃(chd·H)*), which can fall back, is used up at once. On SiO₂ that reaction may have an easier way than the one that is given, so the rate may be too low. Its calculated uptake is at least tenfold faster on TiN(100) by r²SCAN+rVV10, but left undecided between the two by rev-vdW-DF2 and optB88-vdW."}}, "run_times": {"about": "Measured hours of all the calculations that this pair draws on, most of which other records share. A card is a GPU.", "programs": ["dft", "dft", "PET-MAD-S 1.6.0", "dft-python", "simple-dftd3 1.7"], "r²SCAN+rVV10": {"core_hours": 2304.89, "card_hours": 0.89}, "rev-vdW-DF2": {"core_hours": 192.3}, "optB88-vdW": {"core_hours": 230.43}, "HSE06-D3(BJ)": {"core_hours": 40.89, "card_hours": 0.11}, "ωB97M-V": {"core_hours": 42.66, "card_hours": 0.4}, "searches, and other runs": {"core_hours": 882.43, "card_hours": 0.27}}}